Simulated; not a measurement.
{"formula": "Ta3NbIn2C2", "space_group": "P3m1", "property": "orbital make-up of the electronic states", "method": {"name": "r²SCAN, with Löwdin's projections of the states", "program": "our DFT code", "known_error": "In our tests on 61 crystals, our DFT code and VASP agreed within 0.05 eV on a centre and 1 point on a share nine times in ten, but another choice of orbitals often changes a share by 10 to 60% of itself, and typically moves a centre by 0.1 eV, or by 0.3 for an early metal's d and 0.7 for a metal's p."}, "notes": ["Our DFT code projects the states on free atoms' orbitals, made orthogonal by Löwdin's method, and our own script averages over energy, so counts and shares are approximate.", "A shell's centre is the mean energy of the middle 80% of its filled states, over all its element's atoms, and its marks are the means around their 10% and 90% points. Its count includes its share of the bonds, so a formally empty shell has one too.", "Energies are from the Fermi level, and states are counted down to −17 eV. A shell may have gaps between its marks, so its centre is a mean and needn't be a level. Weight in a distant band can pull a mark far out, and the centre too.", "Densities of states are of both spins, and are converged to about 5%, except beside narrow peaks and in dips. Those at the Fermi level are averaged over about 0.1 eV, so beside a steep edge they take in its tail.", "The rest of the states lies in shells that aren't named, such as most elements' outer s, or in no orbital, as between the atoms. Most metals' empty p shells aren't projected on, so their neighbours' counts and shares take in part of that weight.", "These states are calculated without spin–orbit coupling, which would split In 5p and Ta 5d."], "structure": {"cell": {"a": 3.156, "c": 14.457}, "sites": [["Ta", "1a", 0, 0, 0], ["Ta", "1a", 0, 0, 0.3327], ["Ta", "1b", "1/3", "2/3", 0.499], ["Nb", "1b", "1/3", "2/3", 0.8333], ["In", "1a", 0, 0, 0.6663], ["In", "1b", "1/3", "2/3", 0.1663], ["C", "1c", "2/3", "1/3", 0.4159], ["C", "1c", "2/3", "1/3", 0.918]], "relaxed_in": "r²SCAN", "starting_structure": "a calculated one from the Open Quantum Materials Database"}, "values": {"filled_shells": {"Ta 5d": {"electrons_per_atom": 3.9, "centre_eV": -3.52, "lower_mark_eV": null, "upper_mark_eV": -0.7}, "Nb 4d": {"electrons_per_atom": 4.1, "centre_eV": -3.22, "lower_mark_eV": -7.9, "upper_mark_eV": -0.6}, "In 5s": {"electrons_per_atom": 1.1, "centre_eV": -6.35, "lower_mark_eV": -9.3, "upper_mark_eV": -3.0}, "In 5p": {"electrons_per_atom": 2.2, "centre_eV": -3.72, "lower_mark_eV": -8.0, "upper_mark_eV": -1.5}, "C 2p": {"electrons_per_atom": 3.2, "centre_eV": -5.23, "lower_mark_eV": -6.9, "upper_mark_eV": -3.7}}, "states_at_the_fermi_level_per_eV_per_atom": 0.4, "mean_states_per_eV_per_atom_in_ranges_from_the_fermi_level": {"−1.5 to 0 eV": 0.34, "−0.3 to 0 eV": 0.45, "0 to 0.3 eV": 0.36, "0 to 1.5 eV": 0.54}, "shares_at_the_fermi_level_percent": {"Ta 5d": 63, "Nb 4d": 23, "In 5p": 7, "C 2p": 4, "the rest": 3}, "states_at_the_fermi_level_per_eV_per_atom_of_its_element": {"Ta 5d": 0.67, "Nb 4d": 0.73, "In 5s": 0.004, "In 5p": 0.12, "C 2p": 0.062}}, "ground_state": {"method": "r²SCAN", "program": "our DFT code", "energy_above_hull_meV_per_atom": 43, "magnetic_order": "none"}, "notes_on_the_results": {"notes": ["Part of Ta 5d lies far down, among the s bands, which pull its lower mark down to −8.5 eV, so that isn't given as a value.", "Within 1.5 eV of the Fermi level the density of states, per eV and atom and averaged over about 0.1 eV, is highest (0.75) at +1.15 eV. Within 1.5 eV of the Fermi level it is lowest (0.22) at −0.60 eV."]}, "run_times": {"this_property": ["Our DFT code, r²SCAN single point with density of states (8 atoms, 507 k-points, 2,880-point k-mesh for the density of states): 21 s on 16 vCPUs (AMD EPYC)."]}}